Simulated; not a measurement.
{"formula": "Cu12Sb4S13", "space_group": "I-43m", "property": "the elastic constants, and the bulk, shear and Young's moduli", "method": {"name": "small strains, starting from the crystal as relaxed in SCAN", "program": "VASP 6.6.1", "run_in": "SCAN", "as_run": ["VASP strained the relaxed crystal, in SCAN."], "in_general": "The cell is strained slightly along each independent direction, its atoms are relaxed, and the elastic constants are read from the stresses, in the ground state's own method and magnetic order. The moduli are Hill's means for a dense polycrystal at 0 K. They say how a perfect crystal gives at first, and nothing of when it yields or breaks. Our DFT code, VASP or ABINIT gives the forces and stresses, and our own scripts fit the constants to them. Outside our DFT code they also relax the atoms, and they correct VASP's stress for its cutoff.", "caveats": ["The ground state's runs didn't search the filling of the open d or f shell, so a state of lower energy, perhaps with a gap, may have been missed."]}, "notes": ["VASP strained the relaxed crystal, in SCAN."], "structure": {"cell": {"a": 10.274}, "sites": [["Cu", "12d", 0.25, 0.5, 0], ["Cu", "12e", 0.2226, 0, 0], ["Sb", "8c", 0.2271, 0.2271, 0.2271], ["S", "2a", 0, 0, 0], ["S", "24g", 0.1163, 0.1163, 0.6347]], "relaxed_in": "SCAN", "starting_structure": "a measured one from the Crystallography Open Database"}, "values": {"bulk_modulus_in_GPa": null, "shear_modulus_in_GPa": null, "Young's_modulus_in_GPa": null}, "notes_on_the_results": {"notes": ["Stiffness: no result. A strained cell's calculation didn't finish."]}, "run_times": {"this_calculation": ["The learned potential PET-OMat, finite-difference Hessian to precondition DFT's relaxation (29 atoms): 12 s on 4 vCPUs (Intel Xeon).", "VASP, SCAN relaxation in a fixed cell for the elastic constants, unfinished (29 atoms, 7×7×7 k-mesh, spin-polarised): 10 h on 32 vCPUs (AMD EPYC).", "Together these used 320 vCPU-hours."]}}